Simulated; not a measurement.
{"formula": "CsKCuAs", "space_group": "P2_1/m", "property": "spin–orbit splittings at the band edges", "method": {"name": "r²SCAN with spin–orbit coupling", "program": "dft", "known_error": "In our tests on 11 semiconductors with no atom heavier than tellurium, r²SCAN's split-off energies were typically 5% under the measured ones (in Carrier and Wei, arXiv:cond-mat/0403409), while its gaps are usually too narrow, and its spin splittings have had only one test against measurement (Sakano et al., arXiv:1205.3005)."}, "notes": ["The bands, and so the gap, were made self-consistent with spin–orbit coupling, with no atom moved.", "The crystal has an inversion, which with time reversal keeps every level twofold, so no band's spins are split.", "Coordinates of k are in the reciprocal axes of the conventional cell."], "caution": "The crystal's structure or ground state is in some doubt; see the notes after the results.", "values": {"r²SCAN_gap_without_the_coupling_eV": 0.97, "r²SCAN_gap_with_the_coupling_eV": 0.96, "valence_top_at": "zone-boundary point k = (0, 0, 0.5)", "conduction_bottom_at": "zone-boundary point k = (0, 0, 0.5)", "valence_spin_splitting_meV": 0, "valence_spin_splitting_coefficient_α_eV_Å": 0, "conduction_spin_splitting_meV": 0, "conduction_spin_splitting_coefficient_α_eV_Å": 0}, "structure": {"cell": {"a": 5.977, "b": 5.926, "c": 7.294, "beta": 111.47}, "sites": [["Cs", "2e", 0.4224, 0.25, 0.8257], ["K", "2e", 0.7745, 0.25, 0.5184], ["Cu", "2a", 0, 0, 0], ["As", "2e", 0.1582, 0.25, 0.2595]], "relaxed_in": "r²SCAN+rVV10", "starting_structure": "a calculated one from the Open Quantum Materials Database"}, "ground_state": {"method": "r²SCAN+rVV10", "program": "dft", "energy_above_hull_meV_per_atom": 0, "magnetic_order": "none"}, "notes_on_the_results": {"notes": ["Without the coupling, neither edge is a threefold level that lies clear of the other bands, so no split-off energy is given.", "The remaining notes are on the crystal's structure and ground state.", "At its size, the gap in r²SCAN+rVV10 is typically 20 to 40% too narrow, by our tests, and can be under half the real one."]}, "run_times": {"this_property": ["r²SCAN single point, 2 runs (8 atoms): 10 s (40 k-points) and 20 s (160 k-points) on 4 vCPUs (Intel Xeon).", "r²SCAN single point with band energies, 2 runs (8 atoms, 40 k-points): 17 s (bands at 24 k-points) and 31 s (bands at 107 k-points) on 4 vCPUs (Intel Xeon).", "r²SCAN+SOC single point with band energies (8 atoms, 40 k-points, with a search for the band edges over many further k-points): 32 s on 16 vCPUs (Intel Xeon).", "Together these used 14 vCPU-minutes."]}}